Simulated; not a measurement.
{"material": "amorphous SiO₂/largely crystalline HfO₂ with an oxide layer of 75% Po and 25% Dy", "family": "dipole layers between amorphous silica and largely crystalline hafnia", "design": {"dopant": "Dy", "codopant": "Po", "share": 75}, "added_cations_1e14_per_cm2": {"Dy": 1.81, "Po": 5.44}, "method": "Learned potentials made this structure. NEP89 quenched the two films, and PET-MAD relaxed them, and then, with every mass set to 25 u, melted the middle of the stack at 5000 K, held it at 3200 K for 4.5 ps, cooled it to 1400 K in 9 ps and then to 100 K, and relaxed it. r²SCAN in our DFT code at 500 eV (PAW, Γ point, dipole correction) then relaxed it for up to 12 steps, towards 0.12 eV/Å. Atoms tagged 0 stayed where the potentials put them, and those tagged 2 moved as one body. The undoped stacks' and crystalline oxides' values were calculated beforehand in our DFT code, with the same PAW files. A threshold shift is the vacuum step of a blank, which is the same stack with a layer of HfO₂, less this stack's. The learned potential is poor for open 4f shells, so it melted Y in place of Dy, and only the DFT relaxation tells the two apart. There Dy is trivalent, with its 4f electrons held in the core, so their levels are left out of the gap.", "check_against_measurements": "This method missed its check: for six elements, differences between mean shifts were 0.32 V off, where 0.25 was allowed and predicting no change gives 0.44. That supports a large change's direction, and not its size. The other quantities are unchecked. Measured with Dy alone, in other stacks: about −0.25 V from a 1 nm cap, of which an unknown share reached the interface (Van Elshocht et al., Journal of Vacuum Science and Technology B 27, 209, 2009). No measured shift was compared for Po.", "limits": "There is no silicon channel, gate metal or fixed charge, and the layer was put at the interface by hand. The potentials have no explicit long-range electrostatics. PET-MAD's energies favour large dipoles more than r²SCAN's do, so it probably exaggerates differences between layers. The slab's free faces can set its gap. The melt's height is fixed by an assumed volume for each oxide, which the added thickness mostly repeats.", "note": "This is one small glass. Its step scatters from glass to glass by 0.6 to 1.2 V, depending on the layer, so only the mean of many is a prediction. A state's shares are as our DFT code divides it among the atoms, and another division would give other shares.", "caution": "Some of these results are doubtful; see the notes after them.", "zero_of_the_shifts": "The blank only adds HfO₂ to HfO₂, which should shift nothing, yet its vacuum step lies 0.26 ± 0.05 V from that of the stack with no layer, for an unknown cause. So the zero of these shifts is unsure by about that much, and those from the blank were mostly more negative than the measured ones.", "threshold_shift_of_all_cells_V": {"mean": -0.756, "standard_error": 0.068, "cells": 127, "mean_from_the_stack_with_no_layer": -0.495}, "r2SCAN": {"vacuum_step_hafnia_less_silica_eV": -0.683, "slab_gap_eV": 2.864, "highest_filled_state_shares": {"O": 0.95, "Si": 0.0, "Hf": 0.04, "Po": 0.0, "Dy": 0.0}, "lowest_empty_state_shares": {"O": 0.5, "Si": 0.05, "Hf": 0.0, "Po": 0.45, "Dy": 0.0}, "threshold_shift_V": -0.962, "largest_force_left_eV_per_angstrom": 0.118, "dopants": {"Dy": {"effective_coordination_number": 6.31, "oxygen_bond_angstrom": 2.306, "share_of_its_oxygens_on_Si": 0.15, "share_of_its_oxygens_on_Hf": 0.69}, "Po": {"effective_coordination_number": 3.65, "oxygen_bond_angstrom": 2.092, "share_of_its_oxygens_on_Si": 0.43, "share_of_its_oxygens_on_Hf": 0.43}}, "Si_O_Si_bridges": 43, "oxygens_on_one_Si": 10, "O_O_bonds": 0}, "structure_from_the_learned_potentials": {"cell_angstrom": [10.5, 10.5, 30.0], "elements": "O O O O O O Si Si Si O O O Si O Si Si Si Si O O O O O Si O O O Si O O Si O O O Si O O O Si O O Si O O O O O Si Si O Si O O O O O Si O O Si O Si O Si Si Si O O Si O O O O Hf Hf O Hf Hf O O Hf O O O Hf O O O O O O O Hf O Hf O O O O O Hf Hf O O O Hf Hf Hf O Hf O Hf O O O Hf O Hf O O O O O Hf O O O O O Hf O O Hf O Hf O O O Hf O O Hf Hf O Po O Dy O Dy O O O O Po Po Po O O O Po O O O O Po O O", "tags": "11001100000011010001100001110101101101101100000100001011100001010101011112222112122221212122212121222122211211112112121221211112221211111111221211111111111111111111111", "positions_angstrom": [[2.92, 4.466, 10.24], [1.909, 1.518, 14.318], [2.245, 6.961, 6.24], [9.739, 0.756, 5.454], [2.022, 10.474, 12.15], [7.375, 9.906, 10.238], [4.377, 3.445, 7.022], [8.325, 4.834, 6.802], [2.793, 5.748, 7.169], [3.972, 4.904, 6.389], [1.731, 2.239, 9.092], [9.006, 8.667, 5.781], [5.307, 0.87, 12.25], [1.3, 7.99, 12.238], [6.05, 4.673, 9.03], [8.409, 6.773, 13.501], [5.438, 9.182, 6.858], [8.047, 7.608, 6.578], [8.058, 1.578, 7.224], [1.922, 2.508, 11.775], [3.341, 6.791, 11.232], [2.16, 9.079, 7.991], [0.265, 2.458, 7.03], [9.608, 6.411, 8.813], [4.755, 3.789, 8.582], [6.842, 3.751, 10.098], [2.443, 6.157, 13.76], [0.888, 9.441, 11.688], [3.973, 8.956, 6.183], [0.41, 4.218, 10.788], [6.451, 1.424, 7.102], [6.602, 1.843, 12.03], [4.04, 1.599, 12.882], [10.213, 9.863, 7.661], [9.606, 4.907, 11.464], [9.606, 5.837, 12.852], [1.187, 9.284, 5.583], [5.353, 5.874, 9.855], [2.415, 1.39, 12.801], [9.506, 5.06, 7.915], [9.213, 6.014, 10.327], [2.728, 7.296, 12.644], [5.422, 9.258, 8.501], [1.712, 4.614, 7.64], [3.032, 2.526, 6.908], [6.487, 8.022, 6.452], [5.645, 2.652, 6.39], [3.708, 5.884, 9.962], [9.346, 2.083, 6.364], [3.34, 6.514, 8.481], [2.411, 8.58, 6.455], [6.914, 4.845, 7.649], [5.276, 8.092, 15.337], [8.411, 7.38, 8.187], [0.653, 9.495, 10.104], [9.953, 9.905, 12.306], [1.757, 3.349, 10.428], [0.404, 7.352, 8.584], [8.251, 6.157, 5.865], [1.647, 2.975, 7.663], [6.047, 0.08, 6.298], [4.682, 9.163, 14.283], [5.942, 1.275, 8.635], [6.989, 3.438, 11.684], [10.173, 9.781, 6.04], [5.936, 10.399, 9.542], [8.738, 3.546, 5.88], [4.962, 0.18, 10.823], [0.667, 8.96, 8.605], [6.068, 4.383, 12.582], [8.85, 8.073, 14.414], [5.7, 10.148, 13.337], [2.226, 6.869, 20.614], [2.064, 4.444, 23.014], [9.061, 4.438, 23.02], [0.312, 0.303, 22.722], [0.318, 7.028, 24.115], [7.285, 7.998, 20.367], [3.724, 1.389, 18.959], [7.316, 5.554, 22.735], [8.995, 0.048, 19.177], [7.316, 0.304, 22.729], [5.567, 5.884, 24.546], [0.297, 3.025, 22.531], [3.814, 1.775, 24.115], [9.074, 6.976, 20.486], [2.062, 0.635, 24.532], [5.612, 1.684, 20.557], [5.561, 3.072, 24.5], [2.199, 9.424, 20.85], [2.073, 8.328, 24.478], [3.832, 8.277, 22.527], [0.309, 1.776, 24.114], [7.232, 4.003, 18.816], [3.822, 7.03, 24.115], [0.478, 4.178, 18.871], [9.068, 8.325, 24.492], [1.553, 2.904, 16.534], [2.068, 5.888, 24.538], [2.056, 3.075, 24.481], [5.568, 9.69, 23.011], [0.393, 7.958, 20.402], [9.064, 0.63, 24.54], [3.817, 0.304, 22.72], [5.572, 8.326, 24.49], [7.394, 2.782, 20.448], [5.554, 0.351, 19.043], [5.567, 4.439, 23.023], [3.983, 6.77, 18.654], [3.785, 2.833, 20.412], [1.629, 8.152, 15.696], [5.583, 5.412, 19.079], [5.559, 0.63, 24.538], [0.1, 1.426, 18.543], [2.086, 4.184, 20.874], [7.312, 1.776, 24.122], [5.599, 4.196, 20.841], [9.063, 9.689, 23.013], [3.815, 10.108, 15.272], [9.071, 5.882, 24.544], [3.822, 3.026, 22.534], [8.872, 2.861, 16.67], [3.82, 5.552, 22.73], [2.034, 0.196, 19.201], [5.865, 4.679, 16.877], [7.198, 9.396, 18.855], [7.483, 5.894, 14.502], [9.055, 3.073, 24.498], [7.31, 3.023, 22.537], [2.066, 9.694, 23.007], [9.123, 1.611, 20.58], [0.314, 5.551, 22.729], [3.908, 8.058, 20.386], [1.889, 1.67, 20.565], [0.257, 2.896, 20.384], [9.043, 4.156, 20.851], [0.561, 6.737, 18.818], [5.518, 9.451, 20.819], [2.124, 5.456, 19.077], [5.582, 6.847, 20.63], [0.312, 8.275, 22.529], [7.32, 7.03, 24.122], [6.884, 2.82, 17.065], [7.322, 8.274, 22.532], [3.285, 1.571, 16.023], [7.177, 6.722, 18.642], [9.161, 5.534, 18.833], [7.673, 7.547, 12.213], [3.505, 8.109, 16.85], [9.41, 6.7, 16.792], [8.594, 3.69, 11.867], [3.781, 8.409, 13.172], [2.408, 5.883, 16.879], [7.952, 9.583, 12.235], [1.047, 6.304, 15.449], [10.499, 1.609, 16.474], [5.54, 1.274, 17.132], [6.484, 3.009, 15.021], [0.327, 9.486, 19.106], [8.077, 8.169, 16.526], [2.071, 0.304, 17.045], [3.806, 9.374, 18.716], [7.416, 1.446, 18.755], [8.932, 9.447, 20.872], [5.728, 4.816, 14.678], [3.848, 4.188, 18.929], [9.078, 9.87, 17.023]]}, "structure_after_r2SCAN": {"cell_angstrom": [10.5, 10.5, 30.0], "elements": "O O O O O O Si Si Si O O O Si O Si Si Si Si O O O O O Si O O O Si O O Si O O O Si O O O Si O O Si O O O O O Si Si O Si O O O O O Si O O Si O Si O Si Si Si O O Si O O O O Hf Hf O Hf Hf O O Hf O O O Hf O O O O O O O Hf O Hf O O O O O Hf Hf O O O Hf Hf Hf O Hf O Hf O O O Hf O Hf O O O O O Hf O O O O O Hf O O Hf O Hf O O O Hf O O Hf Hf O Po O Dy O Dy O O O O Po Po Po O O O Po O O O O Po O O", "tags": "11001100000011010001100001110101101101101100000100001011100001010101011112222112122221212122212121222122211211112112121221211112221211111111221211111111111111111111111", "positions_angstrom": [[2.93, 4.521, 10.228], [2.089, 1.475, 14.212], [2.245, 6.961, 6.24], [9.739, 0.756, 5.454], [2.207, 10.578, 11.917], [7.467, 9.972, 10.162], [4.377, 3.445, 7.022], [8.325, 4.834, 6.802], [2.793, 5.748, 7.169], [3.972, 4.904, 6.389], [1.731, 2.239, 9.092], [9.006, 8.667, 5.781], [5.462, 0.913, 12.176], [1.382, 8.149, 12.265], [6.05, 4.673, 9.03], [8.538, 6.926, 13.288], [5.438, 9.182, 6.858], [8.047, 7.608, 6.578], [8.058, 1.578, 7.224], [2.066, 2.615, 11.778], [3.35, 6.922, 11.116], [2.16, 9.079, 7.991], [0.265, 2.458, 7.03], [9.608, 6.411, 8.813], [4.755, 3.789, 8.582], [6.931, 3.76, 10.027], [2.634, 6.266, 13.629], [0.981, 9.582, 11.652], [3.973, 8.956, 6.183], [0.424, 4.184, 10.766], [6.451, 1.424, 7.102], [6.738, 1.892, 11.955], [4.206, 1.637, 12.824], [10.213, 9.863, 7.661], [9.674, 4.943, 11.454], [9.775, 5.945, 12.78], [1.187, 9.284, 5.583], [5.37, 5.875, 9.854], [2.584, 1.428, 12.703], [9.506, 5.06, 7.915], [9.24, 6.009, 10.312], [2.83, 7.445, 12.547], [5.422, 9.258, 8.501], [1.712, 4.614, 7.64], [3.032, 2.526, 6.908], [6.487, 8.022, 6.452], [5.645, 2.652, 6.39], [3.732, 5.918, 9.943], [9.346, 2.083, 6.364], [3.34, 6.514, 8.481], [2.411, 8.58, 6.455], [6.914, 4.845, 7.649], [5.411, 8.067, 15.113], [8.411, 7.38, 8.187], [0.619, 9.495, 10.092], [10.106, 10.162, 12.285], [1.8, 3.375, 10.406], [0.404, 7.352, 8.584], [8.251, 6.157, 5.865], [1.647, 2.975, 7.663], [6.047, 0.08, 6.298], [4.881, 9.212, 14.111], [5.942, 1.275, 8.635], [7.03, 3.503, 11.625], [10.173, 9.781, 6.04], [6.008, 10.39, 9.515], [8.738, 3.546, 5.88], [5.049, 0.182, 10.799], [0.667, 8.96, 8.605], [5.997, 4.45, 12.388], [8.888, 8.288, 14.13], [5.935, 10.19, 13.226], [2.519, 7.087, 20.243], [2.37, 4.672, 22.612], [9.367, 4.666, 22.618], [0.618, 0.53, 22.32], [0.623, 7.255, 23.713], [7.578, 8.235, 20.001], [3.972, 1.659, 18.436], [7.621, 5.781, 22.333], [9.294, 0.281, 18.797], [7.621, 0.532, 22.327], [5.872, 6.112, 24.144], [0.602, 3.252, 22.129], [4.119, 2.002, 23.713], [9.36, 7.199, 20.079], [2.368, 0.862, 24.13], [5.866, 1.908, 20.12], [5.867, 3.3, 24.097], [2.504, 9.626, 20.467], [2.378, 8.555, 24.076], [4.137, 8.504, 22.124], [0.614, 2.004, 23.712], [7.563, 4.241, 18.425], [4.128, 7.257, 23.712], [0.763, 4.394, 18.48], [9.374, 8.553, 24.09], [1.871, 3.068, 16.249], [2.374, 6.116, 24.136], [2.361, 3.302, 24.079], [5.873, 9.917, 22.608], [0.692, 8.166, 20.022], [9.37, 0.857, 24.138], [4.122, 0.532, 22.318], [5.878, 8.554, 24.088], [7.693, 3.013, 20.062], [5.837, 0.557, 18.651], [5.873, 4.666, 22.62], [4.266, 6.994, 18.298], [4.068, 3.058, 20.008], [1.728, 8.301, 15.412], [5.869, 5.626, 18.678], [5.864, 0.857, 24.136], [0.391, 1.652, 18.188], [2.386, 4.402, 20.469], [7.617, 2.003, 23.72], [5.91, 4.413, 20.426], [9.369, 9.916, 22.611], [4.114, 10.193, 15.131], [9.376, 6.11, 24.142], [4.127, 3.253, 22.131], [9.17, 3.064, 16.245], [4.125, 5.779, 22.328], [2.32, 0.397, 18.871], [6.112, 4.895, 16.575], [7.475, 9.613, 18.446], [7.552, 6.045, 14.209], [9.36, 3.3, 24.096], [7.615, 3.25, 22.135], [2.371, 9.921, 22.604], [9.414, 1.834, 20.214], [0.619, 5.778, 22.327], [4.215, 8.263, 20.024], [2.216, 1.896, 20.191], [0.55, 3.109, 20.0], [9.343, 4.378, 20.438], [0.861, 6.97, 18.415], [5.834, 9.672, 20.418], [2.409, 5.666, 18.721], [5.904, 7.063, 20.233], [0.617, 8.503, 22.127], [7.625, 7.257, 23.719], [7.207, 3.03, 16.698], [7.627, 8.502, 22.13], [3.568, 1.661, 15.881], [7.476, 7.002, 18.198], [9.454, 5.739, 18.469], [7.892, 7.66, 11.935], [3.613, 8.31, 16.572], [9.608, 6.895, 16.427], [8.605, 3.814, 11.916], [3.932, 8.556, 12.984], [2.68, 6.06, 16.566], [8.127, 9.664, 12.145], [1.217, 6.433, 15.255], [10.807, 1.811, 16.13], [5.865, 1.458, 16.746], [6.612, 3.228, 14.72], [0.623, 9.708, 18.75], [8.255, 8.374, 16.352], [2.288, 0.379, 16.752], [4.105, 9.613, 18.376], [7.717, 1.672, 18.378], [9.204, 9.669, 20.467], [5.812, 5.026, 14.45], [4.145, 4.419, 18.542], [9.355, 10.056, 16.708]]}, "notes_on_the_results": {"known_limit": "Where our DFT code holds a lanthanide's 4f shell in the core, it uses pslibrary's PAW files with an added f projector. That projector was set by agreement with VASP, so a repeat in VASP isn't wholly independent. "}, "run_times": ["melt and quench of 2 cells with the learned potential PET-MAD, 64 runs (167 atoms): 2,096 to 4,806 s each on 4 vCPUs (AMD EPYC, Intel Xeon).", "r²SCAN relaxation in our DFT code, 128 runs (167 atoms): 538 to 2,374 s each on 16 vCPUs (AMD EPYC, Intel Xeon).", "HSE06 single point in our DFT code, 4 runs (167 atoms): 766 to 1,958 s each on 16 vCPUs (AMD EPYC, Intel Xeon)."]}